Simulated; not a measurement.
{"material": "amorphous SnO₂", "defect": "H in place of O", "method": "These results are calculated by density functional theory, in the hybrid HSE06 unless a key names another functional. The film is modelled by 6 periodic cells, with no surface, which were chosen from 8 for a low energy and a wide gap. First the learned potential PET-MAD-S 1.6 quenched them from the melt at about 60 K/ps, with springs to keep hot anions from pairing. r²SCAN then aged each by keeping whichever of over 100 local disturbances lowered it, and r²SCAN+rVV10 relaxed it to zero stress. Plain r²SCAN then relaxed its atoms once more. Each site is a random O atom of a cell. The film only relaxes about the defect, and isn't melted or annealed with it, so an impurity that was there during growth may be bonded otherwise. Our plane-wave PAW DFT code relaxed each charge at fixed volume and spin, first in r²SCAN (500 eV) from distorted starts and from the neighbouring charges' structures, and then in HSE06 (450 eV) from the best of those, at the k-point (¼, ¼, ¼), with Γ too for the band edges. Spin–orbit coupling and zero-point motion are left out. Charged cells have Kumagai and Oba's correction, and vertical levels that of Gake et al., both in our own code, with the film's dielectric constants from perturbation theory in r²SCAN, at Γ in one to three of its cells.", "known_error": "In our tests, mostly on vacancies, H and main-group guests in oxides and nitrides, a site's thermodynamic level in HSE06 moved by 0.05 eV in VASP at the same structures (root mean square), by 0.2 in a cell four times as large, and by 0.2 with 60% more starts, which moved a mean of six sites by 0.1. Most hardly moved, and a few by 1 eV or more. Those starts moved HSE06's vertical levels by 0.4 eV, and formation energies in both HSE06 and r²SCAN by 0.2, apart from two sites in Si₃N₄. Where we compared them, HSE06's gaps of such cells lay from about 1.5 eV under measured ones (SiO₂ and AlN) to about 1 over (Nb₂O₅), so whether a level near an edge is in a real film's gap isn't settled.", "check_against_measurements": "In HSE06, eleven vertical levels in amorphous oxides were 0.9 eV from measured absorption, photoemission and detrapping energies (root mean square), which misses our bar of 0.6, though an absorption also has the attraction that these leave out. The error in a change was 1.2 eV, against 2.1 for predicting none. HSE06's thermodynamic levels in two silicate glasses failed against redox potentials in melts: under 80% of pairs were in order, and changes were worse than predicting none. A melt compensates each charge and these cells don't, and the errors follow the defect's charge, by about 1 eV for each unit.", "definitions": "A level is the Fermi level at which two relaxed charges are equal in energy, whatever barrier lies between them. A vertical level keeps the atoms of its first charge, and has no attraction between electron and hole. Each method's edges are its own highest filled and lowest empty levels of the same cell with nothing added. They can be tail states, and they and the film's own traps can lie on the miscoordinated atoms that a fast quench leaves. U is the level at which a charge gains an electron less that at which it loses one. It is given only at sites where every carrier is on or beside the defect, so its mean needn't be the difference of the mean levels. A carrier counts as spread if under about half of it lies in a sphere of 15 atoms' volume. So small a cell can't hold a shallow, hydrogen-like state. A state with no unpaired electron is spin-restricted. Each method has its own state of each charge, which is the lowest that it found, except that one with a spread carrier has to be 0.7 eV lower to count, and one with a carrier trapped elsewhere 0.5 eV. Charges that weren't tried can be lower, as the film itself can trap further carriers. A bond is any contact within 0.45 Å of the covalent radii's sum that no third atom bridges at over 80°. Formation energies have the Fermi level at the method's own valence edge, and exchange atoms with H₂ molecules and O₂ molecules. They leave out what the glass itself gained, where undoing the defect shows a gain. An atom's spin or share is that in its Voronoi cell.", "charges_tried": ["+1", "0", "−1"], "site": "4 of 6", "place_angstrom": [10.77, 6.77, 8.64], "bonds_of_the_O_that_was_there_in_r2scan": "Sn at 2.02, Sn at 2.09, Sn at 2.14 Å", "the_host_cells_atoms_by_number_of_bonds_in_r2scan": {"O": {"2": 5, "3": 63, "4": 2}, "Sn": {"5": 5, "6": 28, "7": 2}}, "structure_before_relaxing_made_from_the_r2scan_host": {"lattice_angstrom": [[11.402, 0.117, -0.238], [0.113, 10.797, -0.205], [-0.235, -0.208, 10.659]], "positions_angstrom": {"O1": [2.22, 2.74, 1.47], "O2": [10.14, 9.42, 7.21], "O3": [3.36, 10.48, 5.67], "O4": [4.82, 5.14, 2.69], "O5": [4.59, 1.64, 4.82], "O6": [10.45, 1.57, 7.45], "O7": [7.07, 0.49, 0.12], "O8": [5.17, 8.5, 3.96], "O9": [1.44, 6.41, 10.57], "O10": [8.91, 8.32, 10.08], "O11": [3.49, 7.62, 2.02], "O12": [1.9, 9.0, 4.28], "O13": [7.4, 3.14, 1.18], "O14": [3.77, 1.87, 7.65], "O15": [5.37, 4.97, 5.31], "O16": [0.15, 0.41, 1.94], "O17": [3.04, 10.52, -0.05], "O18": [6.83, 8.38, 1.45], "O19": [1.16, 1.47, 4.65], "O20": [9.75, 6.86, 6.24], "O21": [1.24, 2.93, 6.63], "O22": [5.2, -0.11, 2.29], "O23": [4.04, 1.62, 10.19], "O24": [9.22, 9.83, 1.95], "O25": [0.78, 7.86, 6.42], "O26": [7.32, 1.51, 8.49], "O27": [4.08, 4.76, 0.13], "O28": [5.25, 10.15, 8.38], "O29": [9.71, 6.1, 0.91], "O30": [0.21, 1.46, 10.11], "O31": [10.88, 10.2, 4.36], "O32": [9.63, 2.24, 1.26], "O33": [7.23, 6.4, 6.62], "O34": [8.12, 0.89, 6.21], "O35": [3.98, 7.84, 10.3], "O36": [1.44, 0.55, 8.09], "O37": [11.1, 7.4, 3.46], "O38": [4.69, 7.66, 6.62], "O39": [7.44, 8.8, 7.42], "O40": [0.36, 9.16, 9.96], "O41": [5.99, 3.77, 9.64], "O42": [0.21, 4.2, 0.44], "O43": [2.89, 9.01, 8.07], "O44": [4.55, 4.91, 7.85], "O45": [6.12, 10.11, 5.53], "O46": [9.46, 0.08, 9.95], "O47": [8.53, 8.98, 4.76], "O48": [6.99, 6.7, 4.02], "O49": [4.88, 2.65, 2.16], "O50": [3.11, 3.71, 5.02], "O51": [2.17, 5.82, 7.39], "O52": [9.02, 3.25, 9.31], "O53": [7.16, 3.84, 6.95], "O54": [2.89, 0.24, 3.04], "O55": [7.54, 0.88, 3.23], "O56": [1.36, 5.55, 2.45], "O57": [0.16, 5.04, 5.16], "O58": [2.07, 3.61, 9.36], "O59": [11.27, 3.57, 2.83], "O60": [9.79, 1.86, 4.08], "O61": [2.92, 6.83, 4.86], "O62": [10.98, 4.37, 7.98], "O63": [6.67, 5.95, 1.2], "O64": [8.96, 4.8, 3.41], "O65": [6.96, 3.39, 4.07], "O66": [8.33, 5.88, 9.1], "O67": [6.23, 6.97, 9.26], "O68": [9.41, 3.76, 5.83], "O69": [1.0, 8.77, 1.81], "Sn70": [8.86, 0.12, 4.51], "Sn71": [2.14, 4.84, 0.61], "Sn72": [2.79, 1.8, 5.85], "Sn73": [1.85, 7.33, 3.16], "Sn74": [6.54, 5.22, 8.24], "Sn75": [3.58, 5.39, 6.1], "Sn76": [9.15, 7.83, 8.05], "Sn77": [2.14, 8.26, 10.86], "Sn78": [5.74, 4.19, 1.05], "Sn79": [10.49, 8.4, 5.16], "Sn80": [8.48, 2.84, 2.86], "Sn81": [4.77, 8.16, 8.59], "Sn82": [5.46, 7.08, 2.52], "Sn83": [7.95, 7.13, 0.25], "Sn84": [10.74, 5.54, 2.77], "Sn85": [0.23, 2.34, 1.35], "Sn86": [2.69, 8.52, 6.11], "Sn87": [0.23, 5.89, 7.07], "Sn88": [6.62, 8.07, 5.49], "Sn89": [11.21, 3.16, 4.88], "Sn90": [10.58, 9.77, 0.51], "Sn91": [3.67, 1.19, 1.41], "Sn92": [4.03, 3.37, 9.06], "Sn93": [10.11, 5.09, 9.69], "Sn94": [1.11, 10.56, 3.38], "Sn95": [3.26, 0.17, 8.91], "Sn96": [7.62, 4.99, 5.15], "Sn97": [8.7, 2.59, 7.31], "Sn98": [7.24, 10.33, 1.57], "Sn99": [11.01, -0.07, 8.61], "Sn100": [0.64, 2.56, 8.49], "Sn101": [4.91, 3.5, 4.0], "Sn102": [6.89, 10.73, 7.26], "Sn103": [8.13, 1.72, 10.36], "Sn104": [4.68, 10.48, 4.02], "H105": [10.77, 6.77, 8.64]}}, "gap_in_hse06_ev": 2.2, "gap_in_r2scan_ev": 1.12, "levels": [{"charges": "+1/0", "above_valence_edge_in_hse06_ev": null, "below_conduction_edge_in_hse06_ev": null, "notes_on_hse06": ["Here there is no value, as a carrier is spread over the cell at charge 0."]}, {"charges": "0/−1", "above_valence_edge_in_hse06_ev": null, "below_conduction_edge_in_hse06_ev": null, "notes_on_hse06": ["Here there is no value, as a carrier is spread over the cell at charge 0."]}, {"charges": "+1/−1", "above_valence_edge_in_hse06_ev": 2.87, "below_conduction_edge_in_hse06_ev": -0.68, "above_valence_edge_in_r2scan_ev": 2.12, "notes_on_hse06": ["Here it lies above the conduction edge, so charge −1 is at best metastable."]}], "vertical_levels": [{"from_charge": "−1", "to_charge": "0", "above_valence_edge_in_hse06_ev": 1.64, "below_conduction_edge_in_hse06_ev": 0.56}], "states_in_hse06": [{"charge": "+1", "unpaired_electrons": 0, "lowest_of_the_charges_tried_at_fermi_levels": "throughout the gap", "formation_energy_in_hse06_ev": 0.26, "formation_energy_in_r2scan_ev": 1.27, "correction_included_in_hse06_ev": 0.08, "bonds_of_the_added_H": "Sn at 1.80 Å", "unpaired_electrons_tried_in_either_method": [0], "starts": {"HSE06": 2, "r²SCAN": 7}, "largest_force_ev_per_angstrom": 0.021, "relaxed_positions_of_atoms_that_moved_over_0.15_angstrom": {"O20": [9.9, 6.85, 6.42], "O62": [11.05, 4.63, 8.11], "Sn76": [9.27, 7.89, 8.17], "Sn87": [0.34, 5.79, 6.88], "Sn93": [9.96, 4.95, 9.8], "H105": [10.63, 6.97, 8.9]}}, {"charge": "0", "unpaired_electrons": 1, "carriers": "some spread over the cell", "bonds_of_the_added_H": "Sn at 1.78 Å", "atoms_with_most_spin": [{"atom": "Sn96", "spin": 0.03, "from_the_added_atom_angstrom": 5.3, "bonds": "O at 2.02, O at 2.05, O at 2.13, O at 2.18, O at 2.18, O at 2.18, O at 2.45 Å"}], "unpaired_electrons_tried_in_either_method": [1], "starts": {"HSE06": 4, "r²SCAN": 13}, "largest_force_ev_per_angstrom": 0.017, "relaxed_positions_of_atoms_that_moved_over_0.15_angstrom": {"O20": [9.9, 6.85, 6.42], "O62": [11.04, 4.63, 8.12], "Sn76": [9.28, 7.89, 8.17], "Sn87": [0.33, 5.79, 6.88], "Sn93": [9.95, 4.94, 9.81], "H105": [10.66, 7.01, 8.88]}}, {"charge": "−1", "unpaired_electrons": 0, "carriers": "on or beside the defect", "formation_energy_in_hse06_ev": 6.01, "formation_energy_in_r2scan_ev": 5.5, "correction_included_in_hse06_ev": 0.12, "bonds_of_the_added_H": "Sn at 1.70 Å", "other_minima": [{"uncorrected_energy_over_this_in_hse06_ev": 0.15, "unpaired_electrons": 0, "carriers": "some spread over the cell"}, {"uncorrected_energy_over_this_in_hse06_ev": 0.62, "unpaired_electrons": 2, "carriers": "some away from the defect"}], "unpaired_electrons_tried_in_either_method": [0, 2], "starts": {"HSE06": 3, "r²SCAN": 22}, "largest_force_ev_per_angstrom": 0.026, "relaxed_positions_of_atoms_that_moved_over_0.15_angstrom": {"O10": [9.0, 8.26, 10.56], "O18": [6.87, 8.39, 1.6], "O20": [9.98, 6.78, 6.3], "O24": [9.22, 10.02, 2.12], "O29": [9.68, 5.96, 1.2], "O39": [7.27, 8.95, 7.25], "O45": [6.13, 10.2, 5.33], "O51": [2.2, 5.66, 7.37], "O52": [9.12, 3.14, 9.27], "O53": [7.29, 3.93, 7.0], "O57": [0.25, 4.9, 5.04], "O62": [11.02, 4.53, 8.01], "O63": [6.51, 6.02, 1.17], "O64": [8.96, 4.76, 3.56], "O66": [8.09, 5.54, 9.64], "O67": [6.3, 7.09, 9.14], "O68": [9.55, 3.66, 5.87], "Sn76": [8.97, 7.93, 8.08], "Sn79": [10.58, 8.43, 5.3], "Sn83": [8.06, 7.05, 0.54], "Sn87": [0.34, 5.74, 6.85], "Sn93": [10.01, 5.02, 9.79], "Sn102": [6.79, 10.84, 7.09], "H105": [10.66, 6.57, 9.52]}}]}